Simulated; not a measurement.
{"formula": "Li5NBr2", "space_group": "Immm", "property": "infrared spectrum", "method": {"name": "r²SCAN, from the harmonic vibrations at Γ and the Born charges", "program": "dft", "known_error": "In our tests of r²SCAN on 200 measured infrared and Raman lines of 41 crystals, half of the frequencies were within 1.6% and nine in ten within 7%, soft ones worst, but no intensity was compared with a measurement."}, "notes": ["By symmetry, the optical modes are 3Ag + B1g + 2B2g + 3B3g, seen in Raman spectra alone; 4B1u + 4B2u + 3B3u, seen in infrared spectra alone; and Au, seen in neither.", "Only a few kinds of bond are examined in naming a mode's motion, so it may also stretch others.", "The lines are at their harmonic, transverse frequencies. Stability away from Γ wasn't calculated. Intensities are areas, averaged over directions and for a mole of the formula as it's written. A relative one has the largest as 100, and is null where symmetry forbids the line. Brackets give the direction of the field that is absorbed. Only the main shares of the kinetic energy are given.", "The remaining notes are on the crystal's structure and ground state.", "The gap in r²SCAN is typically 20 to 30% too narrow, by our tests."], "caution": "Some of these results are doubtful; see the notes after them.", "values": {"infrared_active_lines": 11, "strongest_line_cm-1": 584, "its_intensity_km_per_mol": 692, "total_intensity_km_per_mol": 3061, "highest_polar_longitudinal_frequency_cm-1": 687, "lines": [{"frequency_cm-1": 82, "symmetry": "B2g", "relative_intensity": null, "raman_active": true, "kinetic_energy": "Br 99%"}, {"frequency_cm-1": 92, "symmetry": "Ag", "relative_intensity": null, "raman_active": true, "kinetic_energy": "Br 100%"}, {"frequency_cm-1": 100, "symmetry": "B3g", "relative_intensity": null, "raman_active": true, "kinetic_energy": "Br 90%"}, {"frequency_cm-1": 131, "symmetry": "B2u (∥ b)", "relative_intensity": 24, "raman_active": false, "kinetic_energy": "Li 59%, Br 21%, N 19%"}, {"frequency_cm-1": 139, "symmetry": "B3u (∥ a)", "relative_intensity": 15, "raman_active": false, "kinetic_energy": "Li 48%, N 28%, Br 23%"}, {"frequency_cm-1": 147, "symmetry": "B1u (∥ c)", "relative_intensity": 22, "raman_active": false, "kinetic_energy": "Li 59%, Br 23%, N 18%"}, {"frequency_cm-1": 149, "symmetry": "B3g", "relative_intensity": null, "raman_active": true, "kinetic_energy": "Li 90%"}, {"frequency_cm-1": 221, "symmetry": "B2u (∥ b)", "relative_intensity": 13, "raman_active": false, "kinetic_energy": "Li 98%"}, {"frequency_cm-1": 240, "symmetry": "Au", "relative_intensity": null, "raman_active": false, "kinetic_energy": "Li 100%"}, {"frequency_cm-1": 263, "symmetry": "B1g", "relative_intensity": null, "raman_active": true, "kinetic_energy": "Li 100%"}, {"frequency_cm-1": 269, "symmetry": "B2g", "relative_intensity": null, "raman_active": true, "kinetic_energy": "Li 99%"}, {"frequency_cm-1": 309, "symmetry": "B1u (∥ c)", "relative_intensity": 6, "raman_active": false, "kinetic_energy": "Li 99%"}, {"frequency_cm-1": 352, "symmetry": "Ag", "relative_intensity": null, "raman_active": true, "kinetic_energy": "Li 100%"}, {"frequency_cm-1": 371, "symmetry": "B3u (∥ a)", "relative_intensity": 89, "raman_active": false, "kinetic_energy": "Li 60%, N 40%"}, {"frequency_cm-1": 399, "symmetry": "B2u (∥ b)", "relative_intensity": 12, "raman_active": false, "kinetic_energy": "Li 79%, N 21%"}, {"frequency_cm-1": 457, "symmetry": "B1u (∥ c)", "relative_intensity": 19, "raman_active": false, "kinetic_energy": "Li 75%, N 25%"}, {"frequency_cm-1": 462, "symmetry": "B3g", "relative_intensity": null, "raman_active": true, "kinetic_energy": "Li 100%", "motion": "stretches Li–N"}, {"frequency_cm-1": 563, "symmetry": "Ag", "relative_intensity": null, "raman_active": true, "kinetic_energy": "Li 100%", "motion": "stretches Li–N"}, {"frequency_cm-1": 584, "symmetry": "B2u (∥ b)", "relative_intensity": 100, "raman_active": false, "kinetic_energy": "N 53%, Li 47%", "motion": "stretches Li–N"}, {"frequency_cm-1": 614, "symmetry": "B1u (∥ c)", "relative_intensity": 98, "raman_active": false, "kinetic_energy": "Li 51%, N 49%", "motion": "stretches Li–N"}, {"frequency_cm-1": 655, "symmetry": "B3u (∥ a)", "relative_intensity": 46, "raman_active": false, "kinetic_energy": "Li 75%, N 25%", "motion": "stretches Li–N"}]}, "structure": {"cell": {"a": 3.891, "b": 6.02, "c": 11.733}, "sites": [["Li", "2a", 0, 0, 0], ["Li", "8l", 0, 0.2836, 0.3807], ["N", "2b", 0, 0.5, 0.5], ["Br", "4j", 0.5, 0, 0.3259]], "relaxed_in": "r²SCAN", "starting_structure": "a calculated one from the Materials Project"}, "ground_state": {"method": "r²SCAN", "program": "dft", "energy_above_hull_meV_per_atom": 0, "magnetic_order": "none"}, "notes_on_the_results": {"notes": ["The second strongest line, at 614 cm⁻¹, is 98% as strong as the strongest, so a small error could make them change places.", "The Born charges, as means over directions and each element's atoms, are 0.94 for Li, −2.25 for N and −1.22 for Br.", "The remaining notes are on the crystal's structure and ground state.", "An estimate puts this formula's other structure higher. It rests on a stored DFT result in the DFT code's r²SCAN+rVV10, shifted by a fit to the scale of the DFT code's r²SCAN. Only the shift depends on a structure that a learned potential relaxed."]}, "run_times": {"this_property": ["r²SCAN DFPT Γ-point phonons, permittivity and Born charges with their ground state (8 atoms, 120 k-points, further k-points of its own for the field's response): 12 s on 16 vCPUs (Intel Xeon)."]}}